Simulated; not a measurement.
{"formula": "MgHfO3", "space_group": "R-3", "property": "electronic permittivity and Born charges", "method": {"name": "HSE06 perturbation theory, with the ions held, on the structure from r²SCAN", "program": "dft", "known_error": "In our tests of HSE06 on 19 crystals without moments, the electronic permittivity was typically 2% from the measured one, and at worst 35% too low."}, "notes": ["The indices and the reflectance, at normal incidence, hold well below the gap and above the vibrations, and the polarisability is by Clausius and Mossotti's relation. A single permittivity is a mean over directions, and the single index and the reflectance follow from the mean electronic permittivity. The principal indices are listed lowest first, and the birefringence is their spread.", "Tensors have x along a and y in the plane of a and b, and a Born tensor is that of the atom at its site's listed position, with a row for each direction of the field.", "The structure's stability wasn't tested in HSE06.", "The values leave out spin–orbit coupling.", "The remaining notes are on the crystal's structure and ground state.", "The gap in r²SCAN is typically 20 to 30% too narrow, by our tests."], "caution": "The crystal's structure or ground state is in some doubt; see the notes after the results.", "values": {"electronic_permittivity": 3.56, "refractive_index": 1.89, "principal_refractive_indices": [1.807, 1.926, 1.926], "birefringence": 0.119, "reflectance_below_the_gap": 0.094, "electronic_polarisability_Å3_per_formula_unit": 6.3, "electronic_permittivity_tensor": [[3.71, 0, 0], [0, 3.71, 0], [0, 0, 3.26]], "born_charges_e": [{"site": "Mg", "mean": 2.29, "tensor": [[2.18, 0.06, 0], [-0.06, 2.18, 0], [0, 0, 2.5]]}, {"site": "Hf", "mean": 4.6, "tensor": [[5.11, 0, 0], [0, 5.11, 0], [0, 0, 3.59]]}, {"site": "O", "mean": -2.3, "tensor": [[-1.82, -0.17, -0.47], [-0.13, -3.04, -0.05], [-0.46, -0.16, -2.03]]}]}, "structure": {"cell": {"a": 5.303, "c": 14.121}, "sites": [["Mg", "6c", 0, 0, 0.145], ["Hf", "6c", 0, 0, 0.3564], ["O", "18f", 0.0057, 0.3028, 0.2513]], "relaxed_in": "r²SCAN", "starting_structure": "a calculated one from the Alexandria database"}, "ground_state": {"method": "r²SCAN", "program": "dft", "energy_above_hull_meV_per_atom": 56, "magnetic_order": "none"}, "notes_on_the_results": {"notes": ["The remaining notes are on the crystal's structure and ground state.", "Another structure of this formula, one from Alexandria in space group R3c, lies 24 meV per atom below the crystal."]}, "run_times": {"this_property": ["HSE06 single point (10 atoms, 25 k-points): 6 s on 16 vCPUs (AMD EPYC).", "HSE06 DFPT permittivity and Born charges with their ground state (10 atoms, 25 k-points, further k-points of its own for the field's response): 30 s on 16 vCPUs (AMD EPYC).", "Together these used 9.6 vCPU-minutes."]}}